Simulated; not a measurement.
{"formula": "Ti2AlN", "space_group": "P6_3/mmc", "property": "relaxed structure and ground state", "method": {"name": "OFR2", "program": "VASP 6.6.1", "in_general": "The crystal is relaxed with density functional theory in VASP, a plane-wave PAW code, using OFR2, a meta-GGA functional that takes the density's Laplacian in place of the orbitals' kinetic energy, with spin. DFT starts from a learned potential's guess (PET-MAD or PET-OMat) where that lies near the starting structure, and from the starting structure too where the guess goes far. A few collinear magnetic orders are tried wherever a moment survives, and the relaxation keeps the starting symmetry unless such an order lowers it. All this is at 0 K, for perfectly ordered crystals, without zero-point energy, spin–orbit coupling, a Hubbard U or long-range dispersion forces. VASP gives the energies, forces and stresses, and our own optimiser moves the atoms and the cell, with the stress corrected for the finite cutoff. In our tests 14 of 17 magnets with up to four atoms gave a result, for 4 to 38 core-hours each, and most larger ones hadn't after three hours on 16 CPUs. Its stress missed its energy's slope by enough to move the volumes of elemental H, Mn and Fe by 4 to 5%, and its forces on Zr were noisy by up to 0.08 eV/Å. Two elements that it doesn't take here converged in it to energies that seem too low by over 0.1 eV per atom, and a compound could do the same.", "caveats": ["In our tests this functional took one or more elements, which it isn't run on, to energies that seem too low by over 0.1 eV per atom. A compound could do the same."]}, "values": {"volume_Å3_per_atom": 12.92, "density_g_per_cm3": 4.39, "formation_energy_eV_per_atom": -1.289, "band_gap_eV": 0.0, "magnetic_order": "none"}, "structure": {"cell": {"a": 2.966, "c": 13.563}, "sites": [["Ti", "4f", "1/3", "2/3", 0.5857], ["Al", "2c", "1/3", "2/3", 0.25], ["N", "2a", 0, 0, 0]], "relaxed_in": "OFR2", "starting_structure": "a calculated one from the Materials Project", "before_relaxation": {"space_group": "P6_3/mmc", "cell": {"a": 2.98, "c": 13.624}, "sites": [["Ti", "4f", "1/3", "2/3", 0.5858], ["Al", "2c", "1/3", "2/3", 0.25], ["N", "2a", 0, 0, 0]]}}, "notes_on_the_results": {"notes": ["Relaxed Ti₂AlN: space group P6_3/mmc, 8 atoms in the primitive cell, 12.92 Å³ per atom, 4.39 g/cm³", "Neighbours: Ti has 3 N at 2.07 Å, 3 Al at 2.81 Å and 9 Ti (3 at 2.89 and 6 at 2.97 Å). Al has 6 Ti at 2.81 Å and 6 Al at 2.97 Å [anticuboctahedron]. N has 6 Ti at 2.07 Å [NTi₆ octahedron].", "Formation energy: −1.289 eV per atom, from hcp Ti (space group P6_3/mmc), fcc Al (space group Fm-3m) and N₂ molecules.", "Magnetism: no moments. No lower state came from starting with parallel spins.", "Band gap (OFR2): none, so it is a metal. The density of states at the Fermi level, averaged over about 0.1 eV, is 0.47 per eV per atom."]}, "run_times": {"this_calculation": ["VASP, OFR2 single point, 4 runs (8 atoms): from 61 s (363 k-points, light settings) to 3.1 min (363 k-points, spin-polarised, light settings) on 4 vCPUs, summing to 9.3 min.", "The learned potential PET-OMat, finite-difference Hessian to precondition DFT's relaxation, 2 runs (8 atoms): 10 to 14 s each on 4 vCPUs (AMD EPYC).", "VASP, OFR2 relaxation, 2 runs (8 atoms): 3.3 min (300 k-points, 4 steps) and 3.9 min (507 k-points, 3 steps) on 16 vCPUs (AMD EPYC).", "VASP, OFR2 single point with band energies (8 atoms, 507 k-points, bands at 108 k-points): 2.7 min on 16 vCPUs (AMD EPYC).", "Together these used 3.3 vCPU-hours."]}}